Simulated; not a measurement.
{"formula": "CaPd9Sb2", "space_group": "P4/mmm", "property": "orbital make-up of the electronic states", "method": {"name": "r²SCAN, with Löwdin's projections of the states", "program": "our DFT code", "known_error": "In our tests on 61 crystals, our DFT code and VASP agreed within 0.05 eV on a centre and 1 point on a share nine times in ten, but another choice of orbitals often changes a share by 10 to 60% of itself, and typically moves a centre by 0.1 eV, or by 0.3 for an early metal's d and 0.7 for a metal's p."}, "notes": ["Our DFT code projects the states on free atoms' orbitals, made orthogonal by Löwdin's method, and our own script averages over energy, so counts and shares are approximate.", "A shell's centre is the mean energy of the middle 80% of its filled states, over all its element's atoms, and its marks are the means around their 10% and 90% points. Its count includes its share of the bonds, so a formally empty shell has one too.", "Energies are from the Fermi level, and states are counted down to −12 eV, or −17 for Sb 5s and Sb 5p. A shell may have gaps between its marks, so its centre is a mean and needn't be a level. Weight in a distant band can pull a mark far out, and the centre too.", "Densities of states are of both spins, and are converged to about 5%, except beside narrow peaks and in dips. Those at the Fermi level are averaged over about 0.1 eV, so beside a steep edge they take in its tail.", "The rest of the states lies in shells that aren't named, such as most elements' outer s, or in no orbital, as between the atoms. Most metals' empty p shells aren't projected on, so their neighbours' counts and shares take in part of that weight.", "The empty d shell of Ca is projected on for the shares, and not for the counts.", "The d shell of Ca is wide enough to take in part of the neighbours' states, so its weight at the Fermi level can be too high.", "These states are calculated without spin–orbit coupling, which would split Sb 5p."], "structure": {"cell": {"a": 4.046, "c": 12.092}, "sites": [["Ca", "1a", 0, 0, 0], ["Pd", "1c", 0.5, 0.5, 0], ["Pd", "2e", 0, 0.5, 0.5], ["Pd", "2h", 0.5, 0.5, 0.3399], ["Pd", "4i", 0, 0.5, 0.1755], ["Sb", "2g", 0, 0, 0.3298]], "relaxed_in": "r²SCAN", "starting_structure": "a calculated one from the Alexandria database"}, "values": {"filled_shells": {"Pd 4d": {"electrons_per_atom": 9.4, "centre_eV": -2.78, "lower_mark_eV": -4.7, "upper_mark_eV": -1.1}, "Sb 5s": {"electrons_per_atom": 1.6, "centre_eV": -9.92, "lower_mark_eV": -11.5, "upper_mark_eV": -1.5}, "Sb 5p": {"electrons_per_atom": 3.0, "centre_eV": -5.01, "lower_mark_eV": -6.4, "upper_mark_eV": -1.5}}, "states_at_the_fermi_level_per_eV_per_atom": 0.29, "mean_states_per_eV_per_atom_in_ranges_from_the_fermi_level": {"−1.5 to 0 eV": 0.89, "−0.3 to 0 eV": 0.31, "0 to 0.3 eV": 0.33, "0 to 1.5 eV": 0.4}, "shares_at_the_fermi_level_percent": {"Pd 4d": 53, "Sb 5p": 22, "Ca 3d": 2, "Sb 5s": 2, "the rest": 20}, "states_at_the_fermi_level_per_eV_per_atom_of_its_element": {"Ca 3d": 0.085, "Pd 4d": 0.2, "Sb 5s": 0.041, "Sb 5p": 0.38}}, "ground_state": {"method": "r²SCAN", "program": "our DFT code", "energy_above_hull_meV_per_atom": 39, "magnetic_order": "none"}, "notes_on_the_results": {"notes": ["Within 1.5 eV of the Fermi level the density of states, per eV and atom and averaged over about 0.1 eV, is highest (2.11) at the lower end of that range. Within 1.5 eV of the Fermi level it is lowest (0.28) at −0.05 eV."]}, "run_times": {"this_property": ["Our DFT code, r²SCAN single point with density of states, 2 runs (12 atoms, 243 k-points, 1,536-point k-mesh for the density of states): 23 to 24 s each on 16 vCPUs (AMD EPYC).", "Of these, the runs added for the analysis of the shells (methods run: r²SCAN) used 6.4 vCPU-minutes.", "Of these, the runs added for the analysis of the Fermi level (methods run: r²SCAN) used 6.1 vCPU-minutes.", "A calculation may also rest on runs that weren't added for it."]}}